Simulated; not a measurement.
{"formula": "CuTa2O6", "space_group": "Pmmm", "property": "Bader charges", "method": {"name": "r²SCAN+U (U = 3 eV on Cu), with Bader's analysis of the density", "program": "our DFT code", "known_error": "In our tests on over 100 crystals, our DFT code's and VASP's mean charges of an element differed by 0.01 e in the median, and by about 0.3 e at most, in perchlorates, where our DFT code's match a calculation with all the electrons."}, "notes": ["Sites are numbered by element in the order of the structure's list, and are given only where an element's atoms differ by 0.05 e or more.", "A Bader charge is not an oxidation state: in a salt it's usually smaller, and in an alloy it also counts how the atoms share the space.", "Our own script averages the atoms' charges, and gives any maximum of the density on a bond between two like atoms of a non-metal or metalloid to those atoms.", "The values leave out spin–orbit coupling.", "The remaining notes are on the crystal's structure and ground state.", "In our tests on ten oxides and oxychlorides of divalent Cu, the gap in r²SCAN with a U missed measured ones by 0.4 eV on average, and was from 1.0 too narrow to 0.4 too wide.", "r²SCAN+U can choose the wrong magnetic order, or give one to a crystal that really has none."], "caution": "The crystal's structure or ground state is in some doubt; see the notes after the results.", "structure": {"cell": {"a": 7.489, "b": 7.522, "c": 7.554}, "sites": [["Cu", "1a", 0, 0, 0], ["Cu", "1b", 0.5, 0, 0], ["Cu", "1c", 0, 0, 0.5], ["Cu", "1f", 0.5, 0.5, 0], ["Ta", "8A", 0.2521, 0.255, 0.2536], ["O", "4u", 0, 0.1879, 0.1826], ["O", "4v", 0.5, 0.2875, 0.3095], ["O", "4w", 0.3109, 0, 0.1831], ["O", "4x", 0.1952, 0.5, 0.2928], ["O", "4y", 0.3127, 0.3155, 0], ["O", "4z", 0.1879, 0.1815, 0.5]], "relaxed_in": "r²SCAN+U (U = 3 eV on Cu)", "starting_structure": "a calculated one from the Open Quantum Materials Database"}, "values": {"mean_charges_e": {"Cu": 1.24, "Ta": 3.07, "O": -1.23}, "charges_of_unlike_sites_e": {"O1": -1.26, "O2": -1.19, "O3": -1.26, "O4": -1.18, "O5": -1.25, "O6": -1.24}, "mean_basin_volumes_Å3": {"Cu": 9.4, "Ta": 9.0, "O": 13.0}}, "ground_state": {"method": "r²SCAN+U", "program": "our DFT code", "energy_above_hull_meV_per_atom": 0, "magnetic_order": "ferrimagnetic", "kind_of_order_is_decided_in_this_method": false}, "notes_on_the_results": {"notes": ["The remaining notes are on the crystal's structure and ground state.", "The magnetic order is undecided, since the lowest states are too close to rank with confidence. Its opposed Cu moments are equal, as in an antiferromagnet, and it counts as ferrimagnetic only because no symmetry relates their sites."]}, "run_times": {"this_property": ["Our DFT code, r²SCAN+U single point with Bader charges (36 atoms, 96 k-points, spin-polarised): 60 s on 16 vCPUs (AMD EPYC)."]}}